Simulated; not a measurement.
{"formula": "Mg2Zr2Zn", "space_group": "I4/mmm", "property": "electric field gradients and quadrupole couplings", "method": {"name": "r²SCAN", "program": "dft", "known_error": "In our tests on 74 crystals, none a known magnet or with a U, 83 quadrupole couplings lay typically 10% from the measured ones, but small ones can be far off, and in four salts with nearly degenerate d orbitals Fe's Mössbauer splittings were mostly 1.6 to 3 times too large."}, "notes": ["The gradients are for atoms at rest. Vzz is the tensor's principal value of largest size. A coupling is the size of eQVzz/h, for the isotope's tabulated quadrupole moment Q (Stone, IAEA, INDC(NDS)-0833, 2021).", "The gradients are those of the magnetic state, whose order, uneven filling of the orbitals or slight distortion can give a site a gradient or an asymmetry that the structure's symmetry forbids. Where it makes a site's atoms differ, the largest is given. An NQR line leaves out the hyperfine field of that order, which would split it."], "caution": "Some of these results are doubtful; see the notes after them.", "structure": {"cell": {"a": 3.17, "c": 20.535}, "sites": [["Mg", "4e", 0, 0, 0.1976], ["Zr", "4e", 0, 0, 0.4109], ["Zn", "2a", 0, 0, 0]], "relaxed_in": "r²SCAN", "starting_structure": "a calculated one from the Alexandria database"}, "values": {"sites": {"Mg": {"Vzz_1e21_V_per_m2": 0.15, "asymmetry": 0.0, "isotope": "25Mg", "quadrupole_coupling_size_MHz": 0.719, "highest_NQR_line_MHz": 0.216}, "Zr": {"Vzz_1e21_V_per_m2": 2.26, "asymmetry": 0.0, "isotope": "91Zr", "quadrupole_coupling_size_MHz": 9.63, "highest_NQR_line_MHz": 2.89}, "Zn": {"Vzz_1e21_V_per_m2": -3.14, "asymmetry": 0.0, "Vzz_axis": "along c", "isotope": "67Zn", "quadrupole_coupling_size_MHz": 9.27, "highest_NQR_line_MHz": 2.78}}}, "ground_state": {"method": "r²SCAN", "program": "dft", "energy_above_hull_meV_per_atom": 28, "magnetic_order": "antiferromagnetic", "kind_of_order_is_decided_in_this_method": false}, "notes_on_the_results": {"notes": ["At Mg and Zr, a coarser mesh of k-points may change the gradient by up to a quarter, or by 0.04 × 10²¹ V/m² where it is small.", "The remaining notes are on the crystal's structure and ground state.", "The magnetic order is undecided, since the lowest states are too close to rank with confidence. Only some starts reach its moments, and DFT often gives such a metal moments that the real one lacks, so this one's may not be real."]}, "run_times": {"this_property": ["r²SCAN single point with electric field gradients, 2 runs (10 atoms, spin-polarised): 26 s (900 k-points) and 47 s (1,944 k-points) on 16 vCPUs (AMD EPYC)."]}}